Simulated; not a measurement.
{"formula": "Ra2ScReO6", "space_group": "Fm-3m", "property": "optical response and colour of a metal", "method": {"name": "r²SCAN", "program": "dft", "known_error": "In our tests on 21 metals, its reflectance near 633 nm missed the measured one by 4 percentage points in the median, but by 19 to 28 in copper, TiN and AuAl₂, and in an earlier test by 38 in VN."}, "notes": ["The spectrum is that of independent particles, without local fields or spin–orbit coupling. The free electrons' damping isn't calculated, but taken as 0.1 eV. The transitions between bands are smeared by 0.1 eV, and their lifetimes, which would smooth peaks and dips, are left out.", "A reflectance is a flat surface's at normal incidence, and the colour is that of its mirror reflection in daylight. They and ε are means over polarisations. The film is free-standing and has that mean ε, and the sunlight is AM1.5G. The sphere is far smaller than the wavelength, and a value for a range is a mean over photon energy. The dip is the lowest clear local minimum from 390 to 750 nm, and its place is only rough.", "These are the figures of the magnetic order that is given, and can change much with that order. The plasma energy and colour can be far off if the moments are false. Its magnetic order, with its orbitals, has less symmetry than the structure, and so adds to any difference between polarisations. Domains, or warmth, would average that part out.", "The lowest plasmon is taken as the first energy at which ε₁ rises through zero with an ε₂ under 2, or under 5 if that zero is sharp. The strongest peak of energy loss can lie far higher.", "The remaining notes are on the crystal's structure and ground state.", "Nearly all the compounds of Ra from which the hull is built are copies of like elements' compounds, so a missing competing phase is likelier than usual.", "Without a U, r²SCAN can turn an insulating oxide or halide with moments into a metal.", "The magnetic orders were compared without spin–orbit coupling, which is strong on Re, and can change which is lowest.", "r²SCAN can give a metal moments that are too large, or that the real one lacks, and can choose the wrong order."], "caution": "Some of these results are doubtful; see the notes after them.", "values": {"unscreened_plasma_energy_of_free_electrons_eV": 1.7, "polarisation_of_plasmon_and_onset": "in the direction in which the crystal conducts best", "lowest_plasmon_eV": 0.88, "interband_onset_eV": null, "width_of_clear_window_above_plasmon_eV": 0.22, "reflectance_percent": {"450 nm": 18, "550 nm": 12, "633 nm": 8, "650 nm": 7}, "permittivity_at_633_nm": {"ε1": 3.3, "ε2": 0.07}, "dip_in_reflectance": {"wavelength_nm": 710, "reflectance_percent": 3}, "interband_ε2": {"0.5 eV": 0.73, "0.75 eV": 0.07, "1 eV": 0.25, "1.25 eV": 10, "1.5 eV": 3.5, "2 eV": 0.03, "3 eV": 0.95, "5 eV": 2.5}, "colour_CIELAB": {"L*": 41, "a*": -3, "b*": -13, "C*": 13}, "sunlight_absorbed_by_an_opaque_piece_percent": 76, "daylight_through_a_10_nm_film_percent": 96, "width_of_hyperbolic_range_eV": null, "absorption_of_a_small_sphere_in_water_um2_per_um3": {"400 to 700 nm": 0.83, "700 to 1350 nm": 10}, "mean_interband_ε2_from_800_to_2500_nm": 3.3}, "structure": {"cell": {"a": 8.264}, "sites": [["Ra", "8c", 0.25, 0.25, 0.25], ["Sc", "4a", 0, 0, 0], ["Re", "4b", 0.5, 0.5, 0.5], ["O", "24e", 0.2598, 0, 0]], "relaxed_in": "r²SCAN", "starting_structure": "a guess, made by putting other elements into another crystal's structure, with its cell estimated from like compounds, by learned potentials and a fit to DFT's volumes"}, "ground_state": {"method": "r²SCAN", "program": "dft", "energy_above_hull_meV_per_atom": 0, "magnetic_order": "antiferromagnetic"}, "notes_on_the_results": {"notes": ["The free electrons' plasma energy is 1.70 eV (2.1 at 35° from b, 2.1 at 44° from a and 0.5 at 55° from b). The plasmon is given for light polarised in the direction in which the crystal conducts best. With the transitions between bands, the lowest plasmon lies at 0.88 eV, where that polarisation's ε₁ rises through zero and ε₂, with the free electrons' part, is 0.63.", "Up to 8 eV, the mean ε₂ of the transitions between bands has local peaks of 13 at 1.3 eV, 4.2 at 3.4 eV, 4.5 at 4.6 eV and 3.7 at 6.2 eV. For light polarised in the direction in which the crystal conducts best, the ε₂ of the transitions between bands is already over 1 at 0.3 eV, the lowest energy that is looked at, so no onset is given. But it falls under 1 higher up. Counting only energies below 5 eV, it stays there longest from 1.56 eV, and that stretch ends at 3.04 eV. It stays under 1 from the plasmon up to 1.10 eV, which is a clear window of 0.22 eV.", "Between 0.5 and 5 eV, a small sphere of it in water absorbs with its most prominent peak at 0.74 eV, where its cross-section for each volume is 46 μm² per μm³ and ε is −3.4 + 1.1i for the polarisation that absorbs most. The sphere's plasmon needs ε₁ near −3.5 and a small ε₂.", "From 0.3 eV, the lowest energy that is looked at, to 0.84 eV the crystal is hyperbolic: ε₁ is negative for one polarisation and positive for another, and in both larger in size than ε₂. The loss matters least at 0.60 eV, where ε is −8.8 + 2.4i at 35° from c and 8.8 + 0.15i at 55° from b. Its upper end is set by the negative ε₁, and just beyond it ε is −0.62 + 0.70i at 45° from c.", "Along the direction that has next to no free electrons, ε₁ is negative near 1.6 eV, just above a strong transition between bands. Local fields would move that resonance up, and its lifetime, which the smearing here gives no far tail, would weaken it. So a contrast, a colour or a hyperbolic range that rests on it is unreliable.", "The order of its spins splits polarisations that the structure makes alike, so its contrast between polarisations and any hyperbolic range may owe something to that order, and aren't given as values.", "The remaining notes are on the crystal's structure and ground state.", "The Re ions lie on a symmetry axis and, by a rough count from the net moment, may have their d level partly filled. Uniform strains that split it led to no clearly lower state, but no run started from a Jahn–Teller distortion that alternates from ion to ion. So r²SCAN could have missed a gap that needs such a distortion, or an order of the orbitals or charges."]}, "run_times": {"this_property": ["r²SCAN single point with independent-particle optics (20 atoms, 392 k-points, 127 empty bands, k·p interpolation between the k-points, spin-polarised): 3.3 h on 16 vCPUs (Intel Xeon)."]}}